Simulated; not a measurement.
{"material": "Pnma Cr₃C₂(001) on Pmmn Cu₃Sn(001)", "family": "joints between two conductors", "design": {"substrate": "Cu3Sn", "film": "Cr3C2", "fit": 1}, "method": "One abrupt interface between two stoichiometric slabs in vacuum, at 0 K, with the film strained to the substrate. Indices are on the axes of each space group's standard setting. Each crystal was relaxed beforehand in r²SCAN+rVV10 in VASP. The learned potential PET-MAD ranked its faces and endings, and with D3 chose the arrangement, and but for magnetic metals and some other magnets set the film's thinning and inner displacements and each slab's far face, which DFT holds as they are. r²SCAN+rVV10 in our DFT code (PAW, 480 eV, dipole correction) relaxed up to 6 Å on each side of the interface, and the same atoms of each slab alone, for up to three pairs of endings. The values are those of the pair with the highest work of separation less the cost of its two cuts, which is the potential's less what the bare slabs gain in DFT.", "check_against_measurements": {"summary": "The works were compared with published values for 30 pairs. The 6 pairs of solid elements, whose values rest on estimated surface energies, were 0.27 J/m² off (root mean square), but the 24 of a metal on a carbide, nitride or boride, mostly measured as liquid drops and then raised by 28% (the median by which the solid metals' calculated surface energies exceed their liquids' measured surface tensions), were 1.3 J/m² too high on average, and their differences hardly beat predicting none (1.15 against 1.26 J/m²). The work functions of 41 faces, nearly all of elements, were 0.31 eV off, and 0.11 eV too low on average. Works between other compounds, and the distance, are unchecked. About a fifth of the library was added after this comparison: most of its magnets, ordered alloys and semimetals, every crystal of over 24 atoms, and those with Pr, Nd or a noble gas.", "properties": {"work of separation": {"bar": "missed, with an error in a change of 1.18 J/m², against a bar of 0.45 and 1.44 for predicting no change", "least_change_taken_as_resolved": "1.45 J/m²"}, "contact potential": {"bar": "missed, with an error in a change of 0.41 eV, against a bar of 0.30 and 0.82 for predicting no change", "least_change_taken_as_resolved": "0.45 eV"}}}, "warnings": ["Cr₃C₂ is taken to have no magnetic order, and so has no spin here, whether or not r²SCAN would give it a moment.", "Nothing tests how far the two crystals would react in time, or whether this interface could be grown. Other faces, endings or oxygen contents can give very different values."], "substrate": {"formula": "Cu3Sn", "space_group": "Pmmn", "lattice_lengths_A": [4.282, 5.459, 4.757], "face": "(001)", "cells_in_the_ending": 1, "outer_planes_before_relaxing": "CuSn, Cu₂ at 0.9 Å, Cu₂ at 2.4 Å", "on_the_relaxed_bare_face": "each element's outermost atom lies at a depth of 0.0 Å for Sn and 0.5 Å for Cu", "bare_work_function_eV": 4.64}, "film": {"formula": "Cr3C2", "space_group": "Pnma", "lattice_lengths_A": [5.432, 2.79, 11.383], "face": "(001)", "cells_in_the_ending": 1, "outer_planes_before_relaxing": "Cr, CrC at 0.4 Å, CrC at 1.8 Å, Cr at 2.2 Å", "on_the_relaxed_bare_face": "each element's outermost atom lies at a depth of 0.0 Å for Cr and 0.4 Å for C", "note": "The lattice lengths are the unstrained crystal's, and the bare levels the strained film's.", "bare_work_function_eV": 4.75}, "fit": "3 cells of Cr₃C₂(001) on 2 of Cu₃Sn(001), with [100] along [010], in 46.8 Å² and 108 atoms; the film is strained by +2.3% and +0.5% in the plane and −1.1% along its normal", "values": {"work_of_separation_J_per_m2": 2.99, "shortest_distance_across_A": 2.46, "contact_potential_eV": 0.11}, "standard_errors": {}, "definitions": {"work_of_separation_J_per_m2": "The energy to part the interface into two relaxed slabs, with the film still strained.", "shortest_distance_across_A": "The shortest distance between an atom of the substrate and one of the film.", "contact_potential_eV": "The film's work function less the substrate's, on the bare faces that join."}, "search": ["the learned potential PET-MAD, with D3's dispersion, relaxed 32 placings of 2 pairs of endings, and has a work of separation of 3.06 J/m² for this one", "Cu₃Sn ends, before relaxing and in one cell of its face, in CuSn, Cu₂ at 0.9 Å, Cu₂ at 2.4 Å", "Cr₃C₂ ends, before relaxing and in one cell of its face, in Cr, CrC at 0.4 Å, CrC at 1.8 Å, Cr at 2.2 Å"], "other_endings": ["in the same DFT with Cr₃C₂ ending in CrC, CrC at 0.9 Å, Cr at 2.3 Å, CrC at 2.7 Å, which ranks 0.81 J/m² behind: contact potential −0.40 eV and work of separation 2.18 J/m², with a bare work function of 4.24 eV for Cr₃C₂ and C–Cu nearest across (its joined cell's furthest atom, of Cu, moved 0.76 Å)"], "bonding": "shortest distance across 2.46 Å (Cr–Cu, the film's atom first); contacts within 1.17 times their covalent radii and 0.7 Å of both atoms' shortest: Cr–Cu 27.8 per nm² at 2.46–3.05 Å, Cr–Sn 8.6 per nm² at 2.73–2.75 Å", "structure": {"cell_A": [[0.0, 5.459, 0.0], [-8.564, 0.0, 0.0], [0.0, 0.0, 38.4]], "symbols": "Sn Cu Cu Cu Cu Cu Cu Sn Sn Cu Cu Cu Cu Cu Cu Sn Sn Cu Cu Cu Cu Cu Cu Sn Sn Cu Cu Cu Cu Cu Cu Sn Sn Cu Cu Cu Cu Cu Cu Sn Sn Cu Cu Cu Cu Cu Cu Sn C Cr Cr C Cr Cr C C Cr Cr C Cr Cr C Cr Cr C C Cr Cr C Cr Cr C Cr Cr C C Cr Cr C Cr Cr C Cr Cr C C Cr Cr C Cr Cr C Cr Cr C C Cr Cr C Cr Cr C Cr Cr C C Cr Cr", "substrate_atoms": 48, "positions_from_the_learned_potential_A": [[-2.14, 0.0, 7.12], [-2.14, 2.73, 7.53], [-4.28, 4.07, 8.05], [-4.28, 1.39, 8.05], [-2.14, 4.15, 9.57], [-2.14, 1.31, 9.57], [-4.28, 0.0, 10.19], [-4.28, 2.73, 10.43], [-2.14, 0.0, 11.93], [-2.14, 2.73, 12.12], [-4.28, 4.08, 12.81], [-4.28, 1.38, 12.81], [-2.14, 4.11, 14.29], [-2.14, 1.35, 14.29], [-4.29, 0.0, 14.97], [-4.28, 2.73, 15.13], [-2.14, 0.01, 16.66], [-2.14, 2.71, 16.9], [-4.29, 4.09, 17.43], [-4.27, 1.38, 17.46], [-2.15, 4.15, 18.97], [-2.15, 1.17, 19.25], [-4.33, 5.45, 19.6], [-4.25, 2.75, 19.72], [-6.42, 0.0, 7.12], [-6.42, 2.73, 7.53], [-0.0, 4.07, 8.05], [-8.56, 1.39, 8.05], [-6.42, 4.15, 9.57], [-6.42, 1.31, 9.57], [-0.0, 0.0, 10.19], [-8.56, 2.73, 10.43], [-6.42, 0.0, 11.93], [-6.42, 2.73, 12.12], [0.0, 4.08, 12.81], [0.0, 1.38, 12.81], [-6.42, 4.11, 14.29], [-6.42, 1.35, 14.29], [-8.56, 5.46, 14.97], [-0.0, 2.73, 15.13], [-6.42, 5.46, 16.69], [-6.43, 2.77, 16.87], [-8.56, 4.1, 17.43], [-0.01, 1.38, 17.46], [-6.43, 4.22, 19.44], [-6.43, 1.38, 18.96], [-8.52, 5.45, 19.6], [-0.04, 2.75, 19.72], [-0.73, 4.03, 31.28], [-7.86, 2.67, 31.11], [-7.86, 5.27, 30.75], [-0.72, 1.33, 30.57], [-0.72, 3.69, 29.2], [-7.86, 1.63, 29.01], [-7.86, 5.07, 28.76], [-0.72, 2.2, 27.66], [-0.72, 0.17, 27.43], [-7.86, 3.53, 27.06], [-7.86, 0.32, 25.9], [-0.72, 1.89, 25.64], [-0.72, 4.63, 25.11], [-7.86, 3.06, 24.89], [-7.85, 0.79, 23.69], [-0.71, 2.93, 23.33], [-0.73, 4.9, 23.04], [-7.85, 2.21, 22.15], [-7.83, 4.32, 21.82], [-0.79, 0.99, 21.69], [-3.58, 4.03, 31.28], [-2.15, 2.67, 31.11], [-2.15, 5.27, 30.75], [-3.58, 1.33, 30.57], [-3.58, 3.69, 29.2], [-2.15, 1.63, 29.01], [-2.15, 5.07, 28.76], [-3.58, 2.2, 27.66], [-3.58, 0.17, 27.43], [-2.15, 3.53, 27.06], [-2.15, 0.32, 25.91], [-3.58, 1.89, 25.65], [-3.57, 4.64, 25.11], [-2.15, 3.06, 24.89], [-2.15, 0.8, 23.73], [-3.59, 2.93, 23.33], [-3.57, 4.9, 23.04], [-2.15, 2.29, 22.18], [-2.15, 4.38, 21.67], [-3.51, 0.99, 21.68], [-6.44, 4.03, 31.28], [-5.01, 2.67, 31.11], [-5.01, 5.27, 30.75], [-6.43, 1.33, 30.57], [-6.43, 3.69, 29.2], [-5.01, 1.63, 29.01], [-5.0, 5.07, 28.76], [-6.43, 2.2, 27.66], [-6.43, 0.17, 27.43], [-5.01, 3.53, 27.06], [-5.01, 0.32, 25.9], [-6.43, 1.89, 25.64], [-6.43, 4.62, 25.12], [-5.0, 3.06, 24.89], [-5.01, 0.79, 23.69], [-6.43, 2.91, 23.3], [-6.43, 4.92, 23.08], [-5.02, 2.21, 22.15], [-5.04, 4.33, 21.82], [-6.43, 0.9, 21.46]], "relaxed_positions_A": [[-2.14, 0.0, 7.12], [-2.14, 2.73, 7.53], [-4.28, 4.07, 8.05], [-4.28, 1.39, 8.05], [-2.14, 4.15, 9.57], [-2.14, 1.31, 9.57], [-4.28, 0.0, 10.19], [-4.28, 2.73, 10.43], [-2.14, 0.0, 11.93], [-2.14, 2.73, 12.12], [-4.28, 4.08, 12.81], [-4.28, 1.38, 12.81], [-2.14, 4.11, 14.29], [-2.14, 1.35, 14.29], [-4.28, 0.0, 14.96], [-4.27, 2.73, 15.18], [-2.14, 0.01, 16.68], [-2.14, 2.71, 17.03], [-4.3, 4.11, 17.5], [-4.26, 1.36, 17.52], [-2.14, 4.24, 19.07], [-2.15, 1.24, 19.32], [-4.34, 5.46, 19.68], [-4.26, 2.76, 19.76], [-6.42, 0.0, 7.12], [-6.42, 2.73, 7.53], [0.0, 4.07, 8.05], [-8.56, 1.39, 8.05], [-6.42, 4.15, 9.57], [-6.42, 1.31, 9.57], [-0.0, 0.0, 10.19], [-8.56, 2.73, 10.43], [-6.42, 0.0, 11.93], [-6.42, 2.73, 12.12], [0.0, 4.08, 12.81], [0.0, 1.38, 12.81], [-6.42, 4.11, 14.29], [-6.42, 1.35, 14.29], [-8.56, 5.46, 14.96], [-0.01, 2.73, 15.18], [-6.42, 5.46, 16.71], [-6.42, 2.77, 16.94], [-8.54, 4.11, 17.5], [-0.02, 1.36, 17.52], [-6.43, 4.22, 19.46], [-6.42, 1.34, 19.01], [-8.51, 5.46, 19.68], [-0.02, 2.75, 19.76], [-0.73, 4.02, 31.37], [-7.86, 2.67, 31.21], [-7.86, 5.26, 30.85], [-0.72, 1.32, 30.67], [-0.72, 3.68, 29.3], [-7.86, 1.62, 29.1], [-7.86, 5.07, 28.86], [-0.72, 2.19, 27.76], [-0.72, 0.16, 27.52], [-7.86, 3.52, 27.16], [-7.86, 0.32, 26.0], [-0.72, 1.89, 25.74], [-0.73, 4.64, 25.21], [-7.85, 3.07, 24.99], [-7.86, 0.76, 23.77], [-0.7, 2.93, 23.47], [-0.73, 4.89, 23.11], [-7.86, 2.19, 22.26], [-7.84, 4.27, 21.9], [-0.78, 1.02, 21.75], [-3.58, 4.02, 31.37], [-2.15, 2.67, 31.21], [-2.15, 5.26, 30.85], [-3.58, 1.32, 30.67], [-3.58, 3.68, 29.3], [-2.15, 1.62, 29.1], [-2.15, 5.07, 28.86], [-3.58, 2.19, 27.76], [-3.58, 0.16, 27.52], [-2.15, 3.52, 27.16], [-2.15, 0.33, 26.01], [-3.58, 1.89, 25.74], [-3.57, 4.64, 25.21], [-2.15, 3.08, 25.01], [-2.15, 0.75, 23.79], [-3.6, 2.93, 23.47], [-3.57, 4.89, 23.11], [-2.15, 2.26, 22.33], [-2.15, 4.26, 21.78], [-3.52, 1.02, 21.75], [-6.43, 4.02, 31.37], [-5.01, 2.67, 31.21], [-5.01, 5.26, 30.85], [-6.43, 1.32, 30.67], [-6.43, 3.68, 29.3], [-5.01, 1.62, 29.1], [-5.0, 5.07, 28.86], [-6.43, 2.19, 27.76], [-6.43, 0.16, 27.52], [-5.01, 3.52, 27.16], [-5.01, 0.32, 26.0], [-6.43, 1.88, 25.74], [-6.43, 4.62, 25.21], [-5.01, 3.07, 24.99], [-5.01, 0.76, 23.77], [-6.43, 2.9, 23.43], [-6.43, 4.92, 23.14], [-5.01, 2.19, 22.26], [-5.02, 4.27, 21.9], [-6.43, 0.95, 21.59]], "largest_force_eV_per_A": 0.021}, "run_times": ["structure search with the learned potential PET-MAD and D3 (108 atoms): 160 s on 16 vCPUs (Intel Xeon).", "r²SCAN+rVV10 relaxation of a slab in our DFT code, 5 runs (48 to 108 atoms): 63 to 874 s each on 16 vCPUs (Intel Xeon).", "r²SCAN+rVV10 single point of a slab in our DFT code, 5 runs (48 to 108 atoms): 55 to 452 s each on 16 vCPUs (Intel Xeon)."]}